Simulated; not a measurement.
{"formula": "Hf2Zr3P2Te4", "space_group": "R-3m", "property": "relaxed structure and formation energy", "method": {"name": "r²SCAN+rVV10", "program": "dft", "known_error": "On layered crystals in our tests, it missed measured formation enthalpies by 0.08 eV per atom and volumes by 1.9% on average. Its competing phases and elements may have used any of our builds. Put on one zero, their energies agreed within 0.13 meV per atom in nine of ten, but about one magnetic run in fifty ended in another state."}, "notes": ["A learned potential took the relaxation's first steps, and DFT finished it. No distortion of lower symmetry was looked for, except any that an order of spins or orbitals brings, so the crystal may be unstable against one.", "The values with spin–orbit coupling rest on a further run, with no atom moved. All the others leave it out.", "The hull is built from a list of measured and predicted phases of these elements, in the same method. Most of those were relaxed by a learned potential and then loosely by DFT, which in a few left the potential's cell as it was.", "In our tests the cohesive energies of 22 transition metals missed by 0.4 eV per atom on average, and a compound carries its elements' errors in proportion.", "The states at the Fermi level are averaged over about 0.1 eV.", "A label such as Zr1 counts that element's sites, in the structure's order.", "Our list of phases has no other structure of this formula, so none was compared."], "values": {"formation_energy_eV_per_atom": -1.227, "energy_above_hull_meV_per_atom": 19, "cohesive_energy_eV_per_atom": 5.63, "band_gap_eV": 0.0, "states_at_fermi_level_per_eV_per_atom": 0.25, "unenhanced_sommerfeld_coefficient_mJ_per_K2_per_mol_of_atoms": 0.6, "density_g_per_cm3": 7.79, "volume_Å3_per_atom": 23.31, "magnetic_order": "none", "formation_energy_with_spin_orbit_eV_per_atom": -1.223, "band_gap_with_spin_orbit_eV": 0.0, "states_at_fermi_level_with_spin_orbit_per_eV_per_atom": 0.26, "dimensions_of_bonding": 2, "is_polar": false, "nearest_neighbours_Å": {"Hf–P": 2.59, "Zr–P": 2.59, "Hf–Te": 2.88, "Zr–Te": 2.91}, "neighbours": {"Hf": "3 P at 2.59 Å and 3 Te at 2.88 Å [HfP₃Te₃ octahedron, angles 83 to 94°]", "Zr1": "6 Te at 2.91 Å [ZrTe₆ octahedron, angles 81 to 99°]", "Zr2": "3 P at 2.59 Å and 3 Te at 2.99 Å [ZrP₃Te₃ octahedron, angles 79 to 94°]", "P": "3 Hf at 2.59 Å and 3 Zr at 2.59 Å", "Te1": "3 Hf at 2.88 Å", "Te2": "6 Zr (3 at 2.91 and 3 at 2.99 Å)"}, "shortest_distances_of_other_pairs_Å": {"Hf–Zr": 3.53, "Hf–Hf": 3.8, "Zr–Zr": 3.8}, "lowest_mixture_of_other_formulas": [{"formula": "Zr2PTe", "space_group": "P6_3/mmc", "share_of_atoms": 0.545, "formation_energy_eV_per_atom": -1.396, "structure_is_by_analogy": true}, {"formula": "Hf3PTe3", "space_group": "I4_132", "share_of_atoms": 0.318, "formation_energy_eV_per_atom": -1.104, "structure_is_by_analogy": true}, {"formula": "HfTe2", "space_group": "P-3m1", "share_of_atoms": 0.136, "formation_energy_eV_per_atom": -0.981, "structure_is_from": "the Materials Project"}], "energy_above_that_mixture_meV_per_atom": 19}, "structure": {"cell": {"a": 3.8, "c": 61.509}, "sites": [["Hf", "6c", 0, 0, 0.4424], ["Zr", "3a", 0, 0, 0], ["Zr", "6c", 0, 0, 0.0641], ["P", "6c", 0, 0, 0.2467], ["Te", "6c", 0, 0, 0.1394], ["Te", "6c", 0, 0, 0.3644]], "relaxed_in": "r²SCAN+rVV10", "before_relaxation": {"source": "a calculated one, made by putting other elements into a structure from the Materials Project or the Crystallography Open Database and relaxing it with the learned potential PET-OMat", "space_group": "R-3m", "cell": {"a": 3.82, "c": 63.027}, "sites": [["Hf", "6c", 0, 0, 0.4404], ["Zr", "3a", 0, 0, 0], ["Zr", "6c", 0, 0, 0.0636], ["P", "6c", 0, 0, 0.2481], ["Te", "6c", 0, 0, 0.1368], ["Te", "6c", 0, 0, 0.3641]]}}, "notes_on_the_results": {"notes": ["Through its 3 P and 3 Te, Hf shares edges with 6 Hf and 3 Zr, and corners with 3 Zr. Through its 6 Te, Zr1 shares faces with 2 Zr, edges with 6 Zr, and corners with 12 Zr (Zr–Te–Zr 136°). Through its 3 P and 3 Te, Zr2 shares a face with 1 Zr, edges with 3 Hf and 6 Zr, and corners with 3 Hf and 6 Zr (Zr–Te–Zr 136°).", "The strongest bonds, judged by their lengths, form layers, and the shortest contact between those is Te–Te at 4.01 Å.", "The formation energy is relative to hcp Hf, ω-Zr (lower in r²SCAN+rVV10 than its usual form), black P (measured enthalpies usually start from red P or else from white P, which lies higher) and trigonal Te.", "No lower state came from starting with parallel spins.", "It has no gap, as the valence and conduction bands overlap, by at least 0.68 eV.", "With spin–orbit coupling it has no gap, as the valence and conduction bands overlap by at least 0.67 eV. Without it there is none, as they overlap by at least 0.68 eV. The two overlaps come from different k-points, so a change in them needn't all be the coupling's."]}, "run_times": {"relaxation_and_ground_state": ["r²SCAN+rVV10 single point, 2 runs (11 atoms): 11 s (169 k-points, light settings) and 12 s (49 k-points, spin-polarised) on 4 vCPUs (AMD EPYC).", "r²SCAN+rVV10 single point, 2 runs (11 atoms, 169 k-points, spin-polarised, light settings): 10 s each on 16 vCPUs (AMD EPYC).", "r²SCAN+rVV10 relaxation, 2 runs (11 atoms): 14 s (338 k-points, 4 steps) and 16 s (196 k-points, 7 steps) on 16 vCPUs (AMD EPYC).", "r²SCAN+rVV10 single point with band energies, 3 runs (11 atoms, 200 k-points): from 12 s (bands at 35 k-points) to 25 s (bands at 308 k-points) on 16 vCPUs (AMD EPYC), summing to 52 s.", "r²SCAN+rVV10 single point with band energies (11 atoms, 200 k-points, bands at 16 k-points): 22 s on 4 vCPUs (AMD EPYC).", "r²SCAN+rVV10 single point with density of states (11 atoms, 100 k-points, 800-point k-mesh for the density of states): 12 s on 16 vCPUs (AMD EPYC).", "r²SCAN+rVV10+SOC single point with density of states (11 atoms, 100 k-points, 800-point k-mesh for the density of states): 18 s on 16 vCPUs (AMD EPYC).", "r²SCAN+rVV10+SOC single point with band energies (11 atoms, 100 k-points, bands at 11 k-points): 14 s on 16 vCPUs (AMD EPYC).", "Together these used 42 vCPU-minutes."]}}